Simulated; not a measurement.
{"formula": "Rb2CaCe2Se6", "space_group": "C2/m", "property": "Bader charges", "method": {"name": "r²SCAN+rVV10, with Bader's analysis of the density", "program": "our DFT code", "known_error": "In our tests on over 100 crystals, our DFT code's and VASP's mean charges of an element differed by 0.01 e in the median, and by about 0.3 e at most, in perchlorates, where our DFT code's match a calculation with all the electrons."}, "notes": ["A Bader charge is not an oxidation state: in a salt it's usually smaller, and in an alloy it also counts how the atoms share the space.", "Our own script averages the atoms' charges, and gives any maximum of the density on a bond between two like atoms of a non-metal or metalloid to those atoms.", "The remaining notes are on the crystal's structure and ground state.", "r²SCAN leaves the 4f electron of trivalent Ce at the Fermi level, which can make an insulator a metal. A partly filled 4f shell has several states in r²SCAN, and a calculation can end in one that is up to 0.1 eV per atom above the lowest.", "The gap in r²SCAN+rVV10 is typically 20 to 30% too narrow, by our tests."], "caution": "The crystal's structure or ground state is in some doubt; see the notes after the results.", "structure": {"cell": {"a": 7.318, "b": 12.731, "c": 8.314, "beta": 106.41}, "sites": [["Rb", "4g", 0, 0.1622, 0], ["Ca", "2c", 0, 0, 0.5], ["Ce", "4h", 0, 0.3341, 0.5], ["Se", "4i", 0.2828, 0, 0.3052], ["Se", "8j", 0.2343, 0.1735, 0.6938]], "relaxed_in": "r²SCAN+rVV10", "starting_structure": "a calculated one from the Alexandria database"}, "values": {"mean_charges_e": {"Rb": 0.81, "Ca": 1.5, "Ce": 1.86, "Se": -1.14}, "mean_basin_volumes_Å3": {"Rb": 29.6, "Ca": 14.2, "Ce": 19.6, "Se": 40.3}}, "ground_state": {"method": "r²SCAN+rVV10", "program": "our DFT code", "energy_above_hull_meV_per_atom": 54, "magnetic_order": "none"}, "notes_on_the_results": {"notes": ["The basins leave out 5% of the cell, where the density is under 0.001 electrons per bohr³.", "The remaining notes are on the crystal's structure and ground state.", "Its Ce comes out tetravalent, with no moment, which is doubtful in a compound without N, O, F or Cl: in our tests Ce was trivalent in all 30 such compounds that had a gap and a measured structure, though most of their formulas ask for that. So the real crystal, if it exists, may have moments on Ce, and then a narrower gap or none, whatever the method's usual error."]}, "run_times": {"this_property": ["Our DFT code, r²SCAN+rVV10 single point with Bader charges (11 atoms, 100 k-points): 68 s on 16 vCPUs (Intel Xeon)."]}}